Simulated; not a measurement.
{"property": "migration barrier, by several methods", "host": "HfSiO4", "host_structure": "zircon-type", "defect": "interstitial Ni", "charge": 2, "unpaired_electrons": 2, "definition": "The highest point of the lowest path that was found on which the guest can travel without end in at least one direction, counted from the defect's lowest form (a form is a relaxed local minimum), at a fixed charge and spin. As for diffusion in equilibrium, the path needn't pass through that form, though a guest that starts there has to get out of it first. The guest may take a host atom's site while that atom stays beside it (within 3.3 Å for the lowest form, unless the path has a lower one, and about 4.7 Å on the way, or 0.3 Å more in the larger cell). It leaves out the energy to form the defect, and any trapping at others. That path is r²SCAN's, for travel along [0 0 1]. A rough first look in r²SCAN tried the charges +2, +1 and 0. This one was taken as the lowest of those over part of the gap. It needn't be the stable one at a given Fermi level.", "in_every_method": "The structures are r²SCAN's, in fixed supercells on the host's r²SCAN lattice, and the other methods' values are at those. A method shares the doubts of those that it builds on. There is no zero-point, thermal or spin–orbit term, and the two functionals have no added dispersion term. The number of unpaired electrons is held. A charged cell has a uniform background, and no correction, which would nearly cancel in a barrier.", "check_against_measurements": "The only measured barriers of interstitials in oxides were of H, Li and He in TiO₂, SnO₂ and In₂O₃. The methods agreed far better with each other than with those. The search can miss a lower form or path, which no later method would mend, and a measured barrier can include trapping or be along a harder direction.", "methods": [{"method": "r²SCAN", "program": "dft", "how": "Plane-wave PAW DFT, on the host's r²SCAN lattice, with the supercell fixed and all atoms free. Forms were relaxed from many starts and joined by climbing-image elastic bands, in r²SCAN at 420 eV, in 96 sites with one mean-value k-point. The search then went on from its low forms and hops in 324 sites with the Γ point. In all it took 80 relaxations and 38 bands in r²SCAN. r²SCAN's barrier is from single points on the deciding structures, at 520 eV with one mean-value k-point. Those runs were made earlier, and aren't among the times below.", "known_error": "It missed 5 measured barriers in oxides by 0.42 eV on average (at worst 1.16 too low).", "barrier_eV": 0.81}, {"method": "HSE06", "program": "dft", "how": "r²SCAN's value, plus the change from r²SCAN to HSE06 in self-consistent single points, in 96 sites at 520 eV with one mean-value k-point.", "known_error": "It missed 5 measured barriers in oxides by 0.44 eV on average (at worst 1.17 too low).", "barrier_eV": 0.79}, {"method": "RPA+ on r²SCAN's orbitals", "program": "dft", "how": "r²SCAN's value, plus the change from r²SCAN to exact exchange with random-phase correlation and a local short-range correction, evaluated once on r²SCAN's orbitals. That is for the whole cell of 96 sites at 500 eV, without the cores' correlation, at the one k-point (½, ½, 0).", "known_error": "It missed 5 measured barriers in oxides by 0.47 eV on average (at worst 1.16 too low). Another k-point moved its change by up to 0.24 eV in a test with a small gap, and by 0.03 or less in four others.", "barrier_eV": 0.77, "each_run_with_its_scf": ["44.8 minutes on 32 vCPUs, with 37 GiB", "43.5 minutes on 32 vCPUs, with 37 GiB"]}, {"method": "RPA+ on HSE06's orbitals", "program": "dft", "how": "HSE06's value, plus the change from HSE06 to exact exchange with random-phase correlation and a local short-range correction, evaluated once on HSE06's orbitals. That is for the whole cell of 96 sites at 500 eV, without the cores' correlation, at the one k-point (½, ½, 0).", "known_error": "It missed 5 measured barriers in oxides by 0.47 eV on average (at worst 1.16 too low). Other k-points moved its change by up to 0.05 eV in five hops in Si and Ge.", "barrier_eV": 0.79, "each_run_with_its_scf": ["80.7 minutes on 60 vCPUs, with 54 GiB", "63.6 minutes on 60 vCPUs, with 54 GiB"]}, {"method": "CCSD(T) embedded in RPA+", "program": "dft", "how": "The value in RPA+ on HSE06's orbitals, plus the change when coupled cluster with singles, doubles and perturbative triples replaces it for 64 electrons on and around 1 Ni and 6 O, in the same cell and at the same k-point. It keeps about 8 to 11 virtual natural orbitals for each occupied one, with an MP2 correction for more. The rest of the crystal stays in RPA+.", "known_error": "It missed 5 measured barriers in oxides by 0.46 eV on average (at worst 1.13 too low). A larger region or more virtual orbitals moved it by up to 0.03 eV in five simple closed-shell hops.", "barrier_eV": 0.81, "each_run_with_its_scf_and_rpa": ["177.3 minutes on 60 vCPUs, with 92 GiB", "239.4 minutes on 60 vCPUs, with 82 GiB"]}], "warnings_in_those_runs": {"correlation_precision": "With these settings, the correlated method runs partly below double precision."}, "structures": {"about": "r²SCAN's places in the smaller cell, in Å, of the atoms near the change, at the minimum and then at the saddle, where like atoms are paired by nearness. The saddle needn't lie beside the minimum, so the arrows needn't show a single hop, and an atom's periodic image may be nearer to the guest than the place that is shown. A star marks CCSD(T)'s region.", "unit_cell_ang": [[6.582, 0.0, 0.0], [0.0, 6.582, 0.0], [0.0, 0.0, 5.971]], "supercell_ang": [[-6.582, 6.582, 5.971], [6.582, -6.582, 5.971], [6.582, 6.582, -5.971]], "atoms": ["Ni* 0.00 0.00 0.00 → -0.12 -0.01 0.75", "O* 0.30 1.88 0.30 → 0.34 1.77 0.29", "O* -1.65 -0.40 1.15 → -1.91 -0.47 1.20", "O* 0.30 -1.88 -0.30 → 0.30 -1.65 -0.24", "O* 1.38 -0.38 1.57 → 1.51 -0.43 1.73", "O* -1.64 0.40 -1.15 → -1.69 0.44 -1.07", "O* 1.38 0.38 -1.57 → 1.52 0.43 -1.78", "O -0.57 1.68 2.64 → -0.57 1.56 2.56", "Si 1.59 -1.78 0.75 → 1.63 -1.77 0.75", "Si 1.59 1.78 -0.75 → 1.59 1.70 -0.78", "Hf -1.89 1.78 0.80 → -1.96 1.83 0.75", "Hf -1.89 -1.78 -0.80 → -1.88 -1.72 -0.79", "Si -1.75 -1.64 2.24 → -1.83 -1.72 2.27", "Hf 1.53 1.71 2.26 → 1.59 1.74 2.28", "O -0.54 -1.67 3.30 → -0.56 -1.66 3.27", "O -0.57 -1.68 -2.63 → -0.57 -1.64 -2.62", "Hf 1.53 -1.71 -2.26 → 1.53 -1.64 -2.28", "O 2.74 -1.75 -0.35 → 2.76 -1.72 -0.37", "O 2.74 1.75 0.35 → 2.75 1.68 0.35", "Si -1.75 1.65 -2.24 → -1.76 1.63 -2.22"]}, "run_times": ["r²SCAN single point, in the DFT code, 2 runs (97 atoms): 22 to 23 s each on 16 vCPUs (AMD EPYC).", "HSE06 single point, in the DFT code, 2 runs (97 atoms): 128 to 191 s each on 16 vCPUs (AMD EPYC).", "RPA+ single point on r²SCAN's orbitals, in the DFT code, 2 runs (97 atoms): 2,615 to 2,689 s each on 32 vCPUs (AMD EPYC).", "RPA+ single point on HSE06's orbitals, in the DFT code, 2 runs (97 atoms): 3,819 to 4,844 s each on 60 vCPUs (Intel Xeon).", "CCSD(T) within RPA+ single point on HSE06's orbitals, in the DFT code, 2 runs (97 atoms): 10,640 to 14,366 s each on 60 vCPUs (Intel Xeon)."]}